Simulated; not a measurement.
{"formula": "Na2HgO2", "space_group": "I4/mmm", "property": "infrared spectrum", "method": {"name": "r²SCAN, from the harmonic vibrations at Γ and the Born charges", "program": "dft", "known_error": "In our tests of r²SCAN on 200 measured infrared and Raman lines of 41 crystals, half of the frequencies were within 1.6% and nine in ten within 7%, soft ones worst, but no intensity was compared with a measurement."}, "notes": ["By symmetry, the optical modes are 2A1g + 2Eg, seen in Raman spectra alone; and 2A2u + 2Eu, seen in infrared spectra alone.", "Only a few kinds of bond are examined in naming a mode's motion, so it may also stretch others.", "The lines are at their harmonic, transverse frequencies. Stability away from Γ wasn't calculated. Intensities are areas, averaged over directions and for a mole of the formula as it's written. A relative one has the largest as 100, and is null where symmetry forbids the line. Brackets give the direction of the field that is absorbed. Only the main shares of the kinetic energy are given.", "The values leave out spin–orbit coupling.", "The remaining notes are on the crystal's structure and ground state.", "The gap in r²SCAN is typically 20 to 30% too narrow, by our tests."], "caution": "The crystal's structure or ground state is in some doubt; see the notes after the results.", "structure": {"cell": {"a": 3.388, "c": 13.296}, "sites": [["Na", "4e", 0, 0, 0.3229], ["Hg", "2a", 0, 0, 0], ["O", "4e", 0, 0, 0.1487]], "relaxed_in": "r²SCAN", "starting_structure": "a measured one from the Crystallography Open Database"}, "values": {"infrared_active_lines": 4, "strongest_line_cm-1": 615, "its_intensity_km_per_mol": 691, "total_intensity_km_per_mol": 1344, "highest_polar_longitudinal_frequency_cm-1": 709, "lines": [{"frequency_cm-1": 111, "symmetry": "Eg", "relative_intensity": null, "raman_active": true, "kinetic_energy": "O 55%, Na 45%", "motion": "turns HgO₂ groups"}, {"frequency_cm-1": 119, "symmetry": "Eu (⊥ c)", "relative_intensity": 2, "raman_active": false, "kinetic_energy": "Na 61%, Hg 27%"}, {"frequency_cm-1": 214, "symmetry": "A2u (∥ c)", "relative_intensity": 22, "raman_active": false, "kinetic_energy": "Na 83%, Hg 15%"}, {"frequency_cm-1": 238, "symmetry": "A1g", "relative_intensity": null, "raman_active": true, "kinetic_energy": "Na 100%"}, {"frequency_cm-1": 238, "symmetry": "Eg", "relative_intensity": null, "raman_active": true, "kinetic_energy": "Na 55%, O 45%"}, {"frequency_cm-1": 264, "symmetry": "Eu (⊥ c)", "relative_intensity": 71, "raman_active": false, "kinetic_energy": "O 76%, Na 23%", "motion": "bends HgO₂ groups"}, {"frequency_cm-1": 615, "symmetry": "A2u (∥ c)", "relative_intensity": 100, "raman_active": false, "kinetic_energy": "O 87%", "motion": "stretches Hg–O antisymmetrically"}, {"frequency_cm-1": 632, "symmetry": "A1g", "relative_intensity": null, "raman_active": true, "kinetic_energy": "O 100%", "motion": "stretches Hg–O symmetrically"}]}, "ground_state": {"method": "r²SCAN", "program": "dft", "energy_above_hull_meV_per_atom": 0, "magnetic_order": "none"}, "notes_on_the_results": {"notes": ["The Born charges, as means over directions and each element's atoms, are 1.12 for Na, 0.86 for Hg and −1.55 for O. A line's dipole needn't follow from the mean Born charges, since their principal values run from 0.24 to 2.10 for Hg and from −2.36 to −1.15 for O.", "The remaining notes are on the crystal's structure and ground state.", "Learned potentials relaxed some other structures of this formula and put them higher, and DFT didn't calculate them, so one may still be lower."]}, "run_times": {"this_property": ["r²SCAN DFPT Γ-point phonons, permittivity and Born charges with their ground state (5 atoms, 243 k-points, further k-points of its own for the field's response): 24 s on 4 vCPUs (AMD EPYC)."]}}